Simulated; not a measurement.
{"formula": "VFePt6", "space_group": "P4/mmm", "property": "magnetic moments under pressure", "method": {"name": "r²SCAN, from cells of slightly less and more volume with the shape and atoms relaxed, at 0 K", "program": "dft", "known_error": "In our tests of r²SCAN on three strongly magnetic metals, the net moment's fall with pressure was within 12% of the measured one in two of them, but three times too small in YFe₂, and in 29 crystals whose d ln m/d ln V was 1 or more, another meta-GGA found no magnetic order in half, and typically differed by a factor of two in the rest."}, "notes": ["The values leave out spin–orbit coupling.", "The remaining notes are on the crystal's structure and ground state.", "r²SCAN can give a metal moments that are too large, or that the real one lacks, and can choose the wrong order."], "values": {"log_moment_slope_with_log_volume": 0.46, "hydrostatic_bulk_modulus_GPa": 253}, "structure": {"cell": {"a": 3.89, "c": 7.784}, "sites": [["V", "1a", 0, 0, 0], ["Fe", "1b", 0, 0, 0.5], ["Pt", "1c", 0.5, 0.5, 0], ["Pt", "1d", 0.5, 0.5, 0.5], ["Pt", "4i", 0, 0.5, 0.2491]], "relaxed_in": "r²SCAN", "starting_structure": "a calculated one from the Alexandria database"}, "ground_state": {"method": "r²SCAN", "program": "dft", "energy_above_hull_meV_per_atom": 0, "magnetic_order": "ferromagnetic"}, "notes_on_the_results": {"notes": ["With 2% less and more volume (steps of 0.02 in ln V), and the shape and atoms relaxed, in the same magnetic order, the pressure changes by +5.32 and −4.79 GPa, which is a bulk modulus of 253 GPa. Each 1% of volume changes a by 0.33% and c by 0.34%.", "The integral of the spin density's size, which is 0.82 μB per atom, changes by −0.92% when squeezed and by +0.91% when stretched, so d ln m/d ln V is 0.46. The net moment changes by −0.045 and +0.044 μB per formula unit."]}, "run_times": {"this_property": ["r²SCAN relaxation in a fixed cell, 7 runs (8 atoms, 810 k-points, spin-polarised): from 8 s (1 step) to 22 s (3 steps) on 16 vCPUs (AMD EPYC), summing to 1.9 min."]}}